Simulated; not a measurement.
{"formula": "CrTi(PO4)3", "space_group": "P1", "property": "effective masses", "method": {"name": "r²SCAN+U without spin–orbit coupling or phonons, as the bare bands' conductivity masses, averaged over each edge's carriers at 300 K", "program": "The DFT code and BoltzTraP2 26.3.1"}, "notes": ["A carrier's mass is the harmonic mean over directions.", "The distance to the next band is the least at one k-point, among the states within 0.1 eV of the edge.", "A density-of-states mass is that of one band with both spins which would hold as many carriers.", "The moments are held in their order, which a real crystal may have lost at 300 K. Another order, even of nearly the same energy, can halve or double a heavy mass.", "These masses can depend strongly on the U, and with the same U two codes differed by a quarter in one of our tests. Real carriers in such a crystal may hop as small polarons, which are left out.", "The remaining notes are on the crystal's structure and ground state.", "r²SCAN+U can choose the wrong magnetic order, or give one to a crystal that really has none.", "With a U, an order of the d orbitals can distort a crystal far more than it really does."], "caution": "Some of these results are doubtful; see the notes after them.", "structure": {"cell": {"a": 8.417, "b": 8.418, "c": 8.579, "alpha": 60.66, "beta": 60.69, "gamma": 60.5}, "sites": [["Cr", "1a", 0, 0, 0], ["Cr", "1a", 0.4991, 0.5005, 0.5005], ["Ti", "1a", 0.2335, 0.2285, 0.3355], ["Ti", "1a", 0.7288, 0.7326, 0.8362], ["P", "1a", 0.1283, 0.8201, 0.6783], ["P", "1a", 0.3201, 0.6281, 0.1781], ["P", "1a", 0.3978, 0.1219, 0.6641], ["P", "1a", 0.6218, 0.898, 0.1644], ["P", "1a", 0.8345, 0.3846, 0.6714], ["P", "1a", 0.8854, 0.3344, 0.1713], ["O", "1a", 0.0137, 0.3742, 0.5], ["O", "1a", 0.0618, 0.2769, 0.2185], ["O", "1a", 0.0775, 0.8379, 0.8714], ["O", "1a", 0.139, 0.807, 0.1647], ["O", "1a", 0.1708, 0.9974, 0.5197], ["O", "1a", 0.2181, 0.0819, 0.8265], ["O", "1a", 0.2933, 0.4644, 0.1736], ["O", "1a", 0.3045, 0.6364, 0.6666], ["O", "1a", 0.338, 0.5761, 0.3717], ["O", "1a", 0.3884, 0.1754, 0.4716], ["O", "1a", 0.4119, 0.2944, 0.6717], ["O", "1a", 0.4501, 0.082, 0.1824], ["O", "1a", 0.4998, 0.6662, 0.0206], ["O", "1a", 0.5783, 0.7205, 0.3283], ["O", "1a", 0.5797, 0.9476, 0.684], ["O", "1a", 0.6638, 0.4216, 0.617], ["O", "1a", 0.6737, 0.8878, 0.9727], ["O", "1a", 0.6994, 0.3468, 0.3392], ["O", "1a", 0.7813, 0.5592, 0.7192], ["O", "1a", 0.7963, 0.9089, 0.1717], ["O", "1a", 0.8457, 0.1978, 0.839], ["O", "1a", 0.8763, 0.5143, 0.0002], ["O", "1a", 0.9189, 0.1655, 0.1161], ["O", "1a", 0.9626, 0.7968, 0.6734]], "relaxed_in": "r²SCAN+U (U = 1 eV on Cr and 1.4 eV on Ti)", "starting_structure": "a calculated one from the Materials Project"}, "values": {"electron_mass_mₑ": 6.1, "electron_masses_by_direction_mₑ": {"along c": 3.5, "along [1−10]": 5.9, "at 2° from [11−1]": 30}, "electron_density_of_states_mass_mₑ": 4.4, "effective_density_of_conduction_states_at_300_K_per_cm3": 2.3e+20, "conduction_bottom_at": "Γ", "distance_to_the_next_conduction_band_of_its_spin_eV": 0.06, "distance_to_the_conduction_bottom_of_the_other_spin_eV": 1.63, "hole_mass_mₑ": 4.4, "hole_masses_by_direction_mₑ": {"at 7° from [110]": 3.2, "at 6° from [1−10]": 3.6, "at 4° from the normal to the ab plane": 10}, "hole_density_of_states_mass_mₑ": 2.9, "effective_density_of_valence_states_at_300_K_per_cm3": 1.2e+20, "valence_top_at": "Γ", "distance_to_the_next_valence_band_of_its_spin_eV": 0.01, "distance_to_the_valence_top_of_the_other_spin_eV": 0.12}, "ground_state": {"method": "r²SCAN+U", "program": "dft", "energy_above_hull_meV_per_atom": 78, "magnetic_order": "ferromagnetic"}, "notes_on_the_results": {"notes": ["The gap of these bands, 0.24 eV, is well under HSE06's, 1.04, but HSE06 can overstate the gaps of such compounds, so either may be the nearer.", "The real crystal may be a metal, without these band edges.", "The remaining notes are on the crystal's structure and ground state.", "The crystal's structure is within 0.1 Å of space group Cc.", "The crystal's relaxation began in space group R3c with 34 atoms in the primitive cell, and didn't keep that symmetry.", "In our tests on oxides of tetravalent or pentavalent Cr, so narrow a gap in r²SCAN with a U was typically a quarter of HSE06's. So it may be several times too narrow, though the only one that we could set against measurement was too wide."], "on_the_method": {"known_error": "We have no test on magnets or on bands as narrow as its electrons' and holes', whose masses depend strongly on the functional and the U, and whose real carriers often hop as small polarons."}}, "run_times": {"this_property": ["r²SCAN+U single point with band energies, 5 runs (34 atoms, 5×5×5 k-mesh, spin-polarised): from 1.8 min (bands at 63 k-points) to 4.1 min (bands at 320 k-points) on 16 vCPUs (AMD EPYC), summing to 16 min.", "BoltzTraP2, band interpolation and Boltzmann transport (34 atoms, 17 bands, 583 irreducible k-points): 10 s on 4 vCPUs (Intel Xeon).", "Together these used 4.2 vCPU-hours."]}}